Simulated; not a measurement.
{"formula": "BaMg2Bi2", "space_group": "Fddd", "property": "spin–orbit splittings at the band edges", "method": {"name": "r²SCAN with spin–orbit coupling", "program": "dft", "known_error": "In our tests on 11 semiconductors with no atom heavier than tellurium, r²SCAN's split-off energies were typically 5% under the measured ones (in Carrier and Wei, arXiv:cond-mat/0403409), while its gaps are usually too narrow, and its spin splittings have had only one test against measurement (Sakano et al., arXiv:1205.3005)."}, "notes": ["The bands, and so the gap, were made self-consistent with spin–orbit coupling, with no atom moved.", "The crystal has an inversion, which with time reversal keeps every level twofold, so no band's spins are split.", "The remaining notes are on the crystal's structure and ground state.", "The ground state's two gaps alone don't show whether spin–orbit coupling has inverted the bands.", "Without spin–orbit coupling, the gap in r²SCAN+rVV10 of a compound of Pb, Bi or Po can be far wider than the real one, as it is in PbTe and Bi₂Te₃.", "With spin–orbit coupling a gap in r²SCAN+rVV10 is usually too narrow, unless the bands are inverted, so it needn't be nearer the real one than the gap without."], "caution": "Some of these results are doubtful; see the notes after them.", "values": {"r²SCAN_gap_without_the_coupling_eV": 0.64, "r²SCAN_gap_with_the_coupling_eV": 0.14, "valence_top_at": "Γ", "conduction_bottom_at": "Γ", "valence_spin_splitting_meV": 0, "valence_spin_splitting_coefficient_α_eV_Å": 0, "conduction_spin_splitting_meV": 0, "conduction_spin_splitting_coefficient_α_eV_Å": 0}, "structure": {"origin_choice": 2, "cell": {"a": 9.778, "b": 11.835, "c": 11.981}, "sites": [["Ba", "8a", 0.125, 0.125, 0.125], ["Mg", "16f", 0.125, 0.4934, 0.125], ["Bi", "16g", 0.125, 0.125, 0.4161]], "relaxed_in": "r²SCAN+rVV10", "starting_structure": "a calculated one from the Alexandria database"}, "ground_state": {"method": "r²SCAN+rVV10", "program": "dft", "energy_above_hull_meV_per_atom": 87, "magnetic_order": "none"}, "notes_on_the_results": {"notes": ["In so narrow a gap the coupling may have inverted the bands, which this calculation doesn't check.", "Without the coupling, the valence edge at Γ has three levels within 330 meV. With it, the second pair of levels there lies 179 meV lower than the first, and the third 1.12 eV lower. The closest fit to one threefold level has a split-off energy of 999 meV. That doesn't count as a value, since levels so far apart may be unrelated, and fit by chance.", "Without the coupling, the conduction edge isn't a threefold level that lies clear of the other bands, so it gets no split-off energy.", "The remaining notes are on the crystal's structure and ground state.", "The crystal lies 87 meV per atom above another structure of this formula, a measured one (COD 7221204) in space group P-3m1."]}, "run_times": {"this_property": ["r²SCAN single point, 2 runs (10 atoms): 6 s (3×3×3 k-mesh) and 14 s (5×5×5 k-mesh) on 4 vCPUs (Intel Xeon).", "r²SCAN single point with band energies (10 atoms, 4×4×4 k-mesh, bands at 87 k-points): 11 s on 16 vCPUs (Intel Xeon).", "r²SCAN single point with band energies (10 atoms, 4×4×4 k-mesh, bands at 4 k-points): 9 s on 4 vCPUs (Intel Xeon).", "r²SCAN+SOC single point with band energies (10 atoms, 4×4×4 k-mesh, with a search for the band edges over many further k-points): 13 s on 16 vCPUs (Intel Xeon).", "Together these used 8.3 vCPU-minutes."]}}